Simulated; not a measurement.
{"formula": "CaLa4Zn5", "space_group": "P4/mmm", "property": "magnetic ordering temperature, exchange couplings and magnons", "method": {"name": "r²SCAN linear response, with a classical Monte Carlo", "program": "The DFT code and UppASD 6.0.2"}, "notes": ["The spins are turned slightly, with all the electrons free to relax, and the energy is mapped on E = −Σ J e·e over pairs of unit vectors, so a positive J favours parallel spins.", "The model leaves out anisotropy, which can hold a collinear order against a small gain.", "The Curie–Weiss temperature is much rougher than an ordering temperature, and can have the wrong sign where couplings compete.", "A coupling's neighbours are the number of such pairs that an atom of its first site has, on average.", "An element's sites are numbered as they come in the structure."], "caution": "Some of these results are doubtful; see the notes after them.", "values": {"curie_temperature_K": null, "mean_field_temperature_K": null, "curie_weiss_temperature_K": 12, "model_keeps_the_order": false, "magnon_bandwidth_meV": null, "mean_spins_with_what_they_induce_μB": {"La1": 0.16, "La2": 0.14}, "chief_couplings": [{"pair": "La1–La1", "distance_Å": 3.74, "neighbours": 4, "spins": "parallel", "J_meV": 1.09}, {"pair": "La1–La1", "distance_Å": 7.4, "neighbours": 1, "spins": "parallel", "J_meV": 0.1}, {"pair": "La2–La2", "distance_Å": 3.74, "neighbours": 4, "spins": "parallel", "J_meV": 0.78}, {"pair": "La2–La2", "distance_Å": 3.8, "neighbours": 1, "spins": "parallel", "J_meV": 0.79}, {"pair": "La2–La2", "distance_Å": 6.51, "neighbours": 4, "spins": "parallel", "J_meV": -0.29}, {"pair": "La1–La2", "distance_Å": 3.74, "neighbours": 1, "spins": "opposed", "J_meV": 0.5}, {"pair": "La1–La2", "distance_Å": 5.29, "neighbours": 4, "spins": "opposed", "J_meV": -0.4}, {"pair": "La1–La2", "distance_Å": 6.47, "neighbours": 4, "spins": "opposed", "J_meV": -0.32}]}, "structure": {"cell": {"a": 3.737, "c": 18.68}, "sites": [["Ca", "1a", 0, 0, 0], ["La", "2g", 0, 0, 0.1981], ["La", "2g", 0, 0, 0.3983], ["Zn", "1d", 0.5, 0.5, 0.5], ["Zn", "2h", 0.5, 0.5, 0.0981], ["Zn", "2h", 0.5, 0.5, 0.299]], "relaxed_in": "r²SCAN", "starting_structure": "a calculated one from the Alexandria database"}, "ground_state": {"method": "r²SCAN", "program": "dft", "energy_above_hull_meV_per_atom": 13, "magnetic_order": "ferrimagnetic", "kind_of_order_is_decided_in_this_method": false}, "notes_on_the_results": {"notes": ["No d or f shell in it has a moment of over 0.25 μB, so the model takes the atoms with the largest moments for its spins. Such moments needn't act as rigid spins, so its temperatures may be far off.", "In this calculation it is a metal.", "All of one atom's couplings add up to: La1 +7.84, La2 +5.07 meV. In such a sum each counts as positive where it favours this order. The model fades them out between 12 and 24 Å, and each sum is of the faded ones, though the chief couplings are given whole. In the model, parallel spins lie 1.8 meV per spin above this order, with the structure held.", "Cooled in UppASD, the model ends in another collinear order, 0.87 meV per spin below this order. That gain is 21.3% of the cooled state's energy. In that state the La2–La2 pairs at 5.33 Å that are parallel in this order have a mean cosine of −1.00, and the La2–La2 pairs at 6.51 Å that are parallel in this order have a mean cosine of −1.00.", "In a classical Monte Carlo (UppASD) the cooled state orders at 26 K, against 32 K in mean field. Since that state isn't the collinear order that was calculated, neither of its temperatures is given as a value. Couplings from small turns may not hold so far from the calculated order, so they suggest only that turning some spins would lower it. Moments this small change their size as they turn, which the model leaves out, so the temperatures may be wrong by a factor of two or more. In a ferrimagnet the Curie–Weiss temperature describes only the susceptibility far above the transition, and says little about the transition itself.", "The response is on a k-mesh of 507 points, with a smearing of 0.1 eV.", "A metal's distant couplings converge slowly. In our test on 142 metals of up to 16 atoms, by the force theorem, a k-mesh 1.5 times as fine, with the couplings faded out by 36 Å, changed the mean-field temperature by a median 1%. It changed those stiffnesses and magnon speeds that we would give as values by a median 3%, and one in ten by over 14%, and it reversed the order's stability against small turns in 9 of the metals.", "The remaining notes are on the crystal's structure and ground state.", "The magnetic order is undecided, since the lowest states are too close to rank with confidence. DFT often gives a metal weak moments that the real one lacks, so this one's may not be real."]}, "run_times": {"this_property": ["r²SCAN single point (10 atoms, 50 k-points, spin-polarised, light settings): 10 s on 4 vCPUs (AMD EPYC).", "r²SCAN single point with exchange couplings (10 atoms, 507 k-points, spin-polarised): 24 min on 16 vCPUs (Intel Xeon).", "UppASD, classical Heisenberg Monte Carlo temperature scan with the model's ground state (4 spins and 1,827 couplings per cell, supercells of some thousands of spins): 14 min on 2 vCPUs (AMD EPYC).", "Together these used 7.0 vCPU-hours."]}}